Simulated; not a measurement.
{"formula": "CaLaIrGe2", "space_group": "C2/m", "property": "plasma frequency and Fermi velocity", "method": {"name": "r²SCAN", "program": "The DFT code and BoltzTraP2 26.3.1", "known_error": "In our tests on 28 metals, its plasma frequencies missed the measured ones by 13% in the median and were mostly too high, most of all in the magnets Fe and FeSn, at 1.7 and 2.6 times the measured."}, "notes": ["BoltzTraP2 interpolated the bands from 1876 irreducible k-points. The sums over the Fermi surface are at 300 K, without spin–orbit coupling. The plasma frequency is Drude's, unscreened. All electrons are taken to have one mean free path λ, which isn't calculated. Correlations that make electrons heavier are left out."], "structure": {"cell": {"a": 11.037, "b": 4.313, "c": 11.003, "beta": 116.34}, "sites": [["Ca", "4i", 0.097, 0, 0.4002], ["La", "4i", 0.2913, 0, 0.8496], ["Ir", "4i", 0.4337, 0, 0.184], ["Ge", "4i", 0.0353, 0, 0.9077], ["Ge", "4i", 0.3879, 0, 0.3865]], "relaxed_in": "r²SCAN", "starting_structure": "a calculated one from the Open Quantum Materials Database"}, "values": {"plasma_frequency_eV": 2.5, "rms_fermi_velocity_1e5_m_per_s": 3.34, "resistivity_times_mean_free_path_1e-16_ohm_m2": 28.8, "lowest_plasma_frequency_eV": 1.31, "highest_plasma_frequency_eV": 3.51, "resistivity_times_mean_free_path_along_best_axis_1e-16_ohm_m2": 16.1, "resistivity_times_mean_free_path_along_worst_axis_1e-16_ohm_m2": 75.7}, "ground_state": {"method": "r²SCAN", "program": "dft", "energy_above_hull_meV_per_atom": 37, "magnetic_order": "none"}, "notes_on_the_results": {"notes": ["The plasma frequency is 3.51 eV along b, 2.16 at 2° from c and 1.31 at 2° from the normal to the bc plane, with a root mean square of 2.50. On their own k-mesh, these sums have 0.50 states per eV and atom at the Fermi level.", "The resistivity times λ is 16.1 × 10⁻¹⁶ Ω m² along b, 34.4 at 2° from c and 75.7 at 2° from the normal to the bc plane, with a harmonic mean of 28.8."]}, "run_times": {"this_property": ["r²SCAN single point with band energies, 8 runs (10 atoms, 240 k-points): from 19 s (bands at 320 k-points) to 39 s (bands at 707 k-points) on 16 vCPUs, summing to 3.5 min.", "BoltzTraP2, band interpolation and Boltzmann transport, 4 runs (10 atoms, 5 bands): from 2 s (112 irreducible k-points) to 14 s (1,876 irreducible k-points) on 4 vCPUs (Intel Xeon), summing to 23 s.", "Together these used 58 vCPU-minutes."]}}